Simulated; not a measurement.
{"formula": "Sc2OCl2", "space_group": "C2/m", "property": "Bader charges", "method": {"name": "r²SCAN+rVV10, with Bader's analysis of the density", "program": "our DFT code", "known_error": "In our tests on over 100 crystals, our DFT code's and VASP's mean charges of an element differed by 0.01 e in the median, and by about 0.3 e at most, in perchlorates, where our DFT code's match a calculation with all the electrons."}, "notes": ["Sites are numbered by element in the order of the structure's list, and are given only where an element's atoms differ by 0.05 e or more.", "A Bader charge is not an oxidation state: in a salt it's usually smaller, and in an alloy it also counts how the atoms share the space.", "Our own script averages the atoms' charges, and gives any maximum of the density on a bond between two like atoms of a non-metal or metalloid to those atoms.", "The remaining notes are on the crystal's structure and ground state.", "r²SCAN+rVV10 can choose the wrong magnetic order, or give one to a crystal that really has none."], "caution": "The crystal's structure or ground state is in some doubt; see the notes after the results.", "structure": {"cell": {"a": 17.978, "b": 3.545, "c": 6.177, "beta": 96.58}, "sites": [["Sc", "4i", 0.1753, 0, 0.3844], ["Sc", "4i", 0.3219, 0, 0.0936], ["O", "4i", 0.2071, 0, 0.0776], ["Cl", "4i", 0.0898, 0, 0.6917], ["Cl", "4i", 0.4182, 0, 0.798]], "relaxed_in": "r²SCAN+rVV10", "starting_structure": "a calculated one from the Alexandria database"}, "values": {"mean_charges_e": {"Sc": 1.46, "O": -1.4, "Cl": -0.76}, "charges_of_unlike_sites_e": {"Sc1": 1.05, "Sc2": 1.86}, "mean_basin_volumes_Å3": {"Sc": 14.4, "O": 12.7, "Cl": 28.2}}, "ground_state": {"method": "r²SCAN+rVV10", "program": "our DFT code", "energy_above_hull_meV_per_atom": 13, "magnetic_order": "ferrimagnetic", "kind_of_order_is_decided_in_this_method": false}, "notes_on_the_results": {"notes": ["The remaining notes are on the crystal's structure and ground state.", "The magnetic order is undecided, since a rougher run with opposed spins, which are slight within the atomic spheres, ended near or below parallel spins and wasn't followed up.", "In r²SCAN+rVV10, a gap as narrow as this crystal's is often half the real one, or less."]}, "run_times": {"this_property": ["Our DFT code, r²SCAN+rVV10 single point with Bader charges, 2 runs (10 atoms, 288 k-points, spin-polarised): 27 to 71 s each on 16 vCPUs."]}}